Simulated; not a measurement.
{"subject": "Diffusion of one Ni adatom on monolayer WSe₂ under 3% of biaxial tension", "series": ["Adatoms on monolayer WSe₂ under 3% of biaxial tension, in which the adatom changes", "Ni adatoms on monolayer WSe₂, under strain, in which the biaxial strain changes"], "substrate": "The cell has W₁₆Se₃₂ and one adatom, in 13.59 × 13.59 Å at 60°, and is 18.8 Å high. The sheet is free-standing, with no atom held, and its unstrained r²SCAN+rVV10 lattice constant is 3.299 Å. The clean slab was relaxed in each semilocal method, also from one random shake, which found nothing lower by over 0.02 eV.", "method": {"r²SCAN+rVV10": "Plane-wave PAW in the DFT code, with a cutoff of 510 eV (the middle of a smooth one), 2 × 2 k-points centred on Γ, Gaussian smearing of 0.01 eV extrapolated to zero, and a dipole correction. Spin is collinear, with a free moment. Each site and saddle is converged to 0.03 eV/Å on DFT's own forces, and each saddle's DFT curvature along its path is negative or nearly zero, unless a doubt says otherwise. Forces had an SCF tolerance of 1e-6 eV an atom, which is looser than the default. Each energy had the default, and the program's search for lower electronic states.", "rev-vdW-DF2": "Converged in the same way at its own lattice constant (+0.2%), with a cutoff of 420 eV. Its points began at r²SCAN+rVV10's, and it had no search of its own for other sites or paths.", "PBEsol": "Converged in the same way at its own lattice constant (-0.9%), with a cutoff of 420 eV. Its points began at r²SCAN+rVV10's, and it had no search of its own for other sites or paths.", "HSE06+D3(BJ)": "Single points on r²SCAN+rVV10's structures, at 420 eV, with the search for lower electronic states. D3 has its published weights, under which its coefficients can jump along a path, so the barriers are HSE06's without it. Only each route's highest saddle was repeated.", "search": "The learned potential PET-OMat-S v1.0.0 and then PET-OMAD-S v1.0.0, corrected to this case's 17 r²SCAN+rVV10 points, proposed the structures. From 7 unlike places it found 1 site and traced 1 path between sites. Exchange with the surface's atoms isn't covered. Every energy here is DFT's, but which sites a saddle joins, and the stability of each point in other directions, rest on that corrected potential.", "left_out": "The energies have no zero-point or thermal part, and no spin–orbit coupling. The cell is neutral, and the surface has no defects but those named."}, "known_errors": ["Against 87 measured barriers on flat faces, mostly of metals, r²SCAN+rVV10's median error is 26% (0.08 eV), more often too high than too low, which misses our mark of 20%. Between cases that share an adatom or a substrate and differ by over 0.1 eV, it has the right order in 169 of 186 pairs, with a mean error of 47% of the mean difference. The measurements have errors too, and those of different laboratories sometimes differ severalfold. Only 9 of them aren't on metals (Ge(001), Si(001), TiO2(110), graphene), and there the median error is 31% (0.09 eV), or 26% in PBEsol.", "Against 26 measured adsorption energies of metal atoms, nearly all on metals, r²SCAN+rVV10's median error is 26% (0.53 eV; always guessing the measured median gives 15%), and it binds too strongly in 21. That misses our mark of 10%.", "A harder search from other starts, begun on another potential, was made for 10 random cases of this sort. It changed 1 of 8 barriers by over 0.03 eV (+0.03 eV), and 1 more had a value in only one of the searches. Rearranged structures are only met by chance, and it met one over 0.1 eV below the usual search's lowest in none of those cases. In one its lowest site was 0.4 eV (15%) higher.", "In 5 random cases on sheets, a wider cell changed barriers by a mean of 0.01 eV (2% of their mean size) and at most 0.02 eV, and adsorption energies by a mean of 0.03 eV (1% of their mean size) and at most 0.08 eV. In 1 case the larger cell gave no barrier."], "meanings": "An adsorption energy is from the clean slab and the free atom, and is negative where the atom binds. A barrier for hopping is the highest saddle on the lowest route that was found from the adatom's lowest site to a copy of it, less that site's energy. A structure counts as rearranged, and not as a site, if an atom of the slab has left its place, or if the adatom lies over 2 Å below where it would touch the slab from above (by covalent radii).", "doubts": ["Some of these results are doubtful; see the notes after them."], "energies_eV": {"barrier for hopping, in the easiest direction": {"r²SCAN+rVV10": 0.994, "rev-vdW-DF2": 0.893, "PBEsol": 0.963, "HSE06": 0.915}, "adsorption energy": {"r²SCAN+rVV10": -2.746, "rev-vdW-DF2": -2.94, "PBEsol": -3.535, "HSE06+D3(BJ)": -2.049}, "adsorption energy in the rearranged structure": {"r²SCAN+rVV10": -3.155}}, "agreement_between_methods": ["The barrier for hopping spans 0.101 eV among these 4 methods, or 11% of their mean size.", "The adsorption energy spans 1.486 eV among these 4 methods, or 53% of their mean size.", "They agree on the sign of each energy that more than one of them gives."], "rates_per_second": {"about": "At 25, 100, 250 and 400 °C, for crossing one copy of that saddle from the site that its barrier counts from, by transition-state theory with no tunnelling or recrossing. Every method takes r²SCAN+rVV10's prefactors, which treat the adatom alone, on a held slab, as a quantum harmonic oscillator. The prefactors haven't been checked against measurements, and an error of 0.1 eV in a barrier changes a rate 49-fold at 25 °C and 5.6-fold at 400 °C.", "hopping, in the easiest direction": {"prefactor": "5.3e12, 5.3e12, 5.3e12, 5.2e12 (from vibrations of 6.0, 6.0 and 6.4 THz at the site, and 5.3 and 8.4 THz across the saddle)", "r²SCAN+rVV10": "8.4e-5, 2.0e-1, 1.4e3, 1.9e5", "rev-vdW-DF2": "4.3e-3, 4.6e0, 1.3e4, 1.1e6", "PBEsol": "2.8e-4, 5.2e-1, 2.8e3, 3.2e5", "HSE06": "1.8e-3, 2.3e0, 8.1e3, 7.4e5", "fastest_over_slowest": "51, 23, 9.4, 5.7"}}, "routes_in_r²SCAN+rVV10": {"barrier for hopping, in the easiest direction": "Routes of this height span the whole plane. On the corrected potential one of them has 1 move, of 3.4 Å, and advances by (-1.7, -2.9) Å."}, "sites_and_saddles_in_r²SCAN+rVV10": {"lowest site": {"place": "the site above W", "nearest_neighbours_A": "3 Se at 2.23, 1 W at 2.52", "height_over_the_clean_slab's_outermost_atom_A": 0.91, "most_displaced_atom_of_the_slab": "Se, by 0.11 Å", "adatom's_Bader_charge_e": 0.22, "adatom's_Hirshfeld_moment_muB": 0.0, "highest_filled_and_lowest_empty_level_at_the_sampled_k_points_from_the_vacuum_eV": {"r²SCAN+rVV10": [-5.11, -3.73], "HSE06+D3(BJ)": [-5.33, -3.55]}, "atoms_around_the_adatom_A": "Ni 0.00 0.00 0.00; Se -1.79 1.03 -0.85; Se 0.00 -2.06 -0.85; Se 1.79 1.03 -0.85; W 0.00 0.00 -2.52; Se 0.00 3.93 -0.91; Se -3.41 -1.97 -0.91; Se 3.41 -1.97 -0.91"}, "saddle of the hop": {"energy_over_the_lowest_site_eV": 0.994, "place": "0.7 Å from a hexagon's centre", "nearest_neighbours_A": "2 Se at 2.14, 1 W at 2.76", "height_over_the_clean_slab's_outermost_atom_A": 0.96, "most_displaced_atom_of_the_slab": "Se, by 0.24 Å", "adatom's_Bader_charge_e": 0.24, "adatom's_Hirshfeld_moment_muB": 0.0, "highest_filled_and_lowest_empty_level_at_the_sampled_k_points_from_the_vacuum_eV": {"r²SCAN+rVV10": [-4.91, -3.79], "HSE06+D3(BJ)": [-5.27, -3.61]}, "adatom's_rough_share_of_the_motion_along_the_path": 0.92, "atoms_around_the_adatom_A": "Ni 0.00 0.00 0.00; Se 1.93 -0.21 -0.90; Se -1.93 -0.21 -0.90; W 0.00 -1.18 -2.50; Se 0.00 2.62 -0.92; Se 0.00 -3.20 -0.93; W -1.74 1.70 -2.58; W 1.74 1.70 -2.58"}, "rearranged structure": {"energy_over_the_lowest_site_eV": -0.409, "place": "beneath the surface", "nearest_neighbours_A": "3 Se at 2.30, 3 W at 2.33", "height_over_the_clean_slab's_outermost_atom_A": -0.72, "most_displaced_atom_of_the_slab": "W, by 0.22 Å", "adatom's_Bader_charge_e": -0.1, "adatom's_Hirshfeld_moment_muB": 0.0, "highest_filled_and_lowest_empty_level_at_the_sampled_k_points_from_the_vacuum_eV": {"r²SCAN+rVV10": [-5.45, -3.98]}, "atoms_around_the_adatom_A": "Ni 0.00 0.00 0.00; Se 1.85 -1.07 0.85; Se -1.85 -1.07 0.85; Se 0.00 2.13 0.85; W -1.88 1.09 -0.84; W 0.00 -2.17 -0.84; W 1.88 1.09 -0.84; Se 1.69 -0.97 -2.43; Se -1.69 -0.97 -2.43; Se 0.00 1.95 -2.43; W 3.44 -1.99 -0.91; W -3.44 -1.99 -0.91; W 0.00 3.97 -0.91; Se -3.52 2.03 0.77; Se 3.52 2.03 0.77; Se 0.00 -4.06 0.77"}}, "clean_surface": {"band_edges_on_a_Γ_centred_3x3_mesh_from_the_vacuum_eV": {"r²SCAN+rVV10": [-5.46, -4.14], "HSE06+D3(BJ)": [-5.61, -3.97]}, "the_same_at_the_k_points_of_the_adatom's_runs,_which_can_miss_the_edges": {"r²SCAN+rVV10": [-5.46, -3.9], "HSE06+D3(BJ)": [-5.64, -3.7]}}, "free_atom": {"moment_muB": {"r²SCAN+rVV10": 2.0, "rev-vdW-DF2": 2.0, "PBEsol": 2.0, "HSE06+D3(BJ)": 2.0}}, "notes_on_the_results": {"doubts": ["The search met a structure in which the atom has gone beneath the surface, or displaced or reacted with its atoms, and which is 0.41 eV lower in r²SCAN+rVV10. So any barriers are those of a metastable adatom, and the barrier to that structure, which wasn't calculated, may be lower.", "For the free atom, the program warned in rev-vdW-DF2 of unfinished search."]}, "run_times": ["r²SCAN+rVV10 scan of a sheet's lattice constant in the DFT code (3 atoms): 15 s on 8 vCPUs (AMD EPYC).", "r²SCAN+rVV10 relaxation of a clean slab (48 atoms): 186 s on 16 vCPUs (AMD EPYC).", "search for sites and paths on the learned potential PET-OMat-S v1.0.0 (49 atoms): 24 s on 8 vCPUs (AMD EPYC).", "r²SCAN+rVV10 single points that steer the search in the DFT code, 3 runs (49 atoms): 126 to 180 s each on 16 vCPUs (AMD EPYC).", "search for sites and paths on the learned potential PET-OMAD-S v1.0.0, corrected to the DFT points so far, 7 runs (49 atoms): 46 to 144 s each on 8 vCPUs (AMD EPYC, Intel Xeon).", "r²SCAN+rVV10 points that settle a minimum, and its search for lower states, in the DFT code, 2 runs (49 atoms): 249 to 284 s each on 16 vCPUs (AMD EPYC).", "r²SCAN+rVV10 points that settle a saddle, and its search for lower states, in the DFT code, 2 runs (49 atoms): 341 to 358 s each on 16 vCPUs (AMD EPYC).", "r²SCAN+rVV10 single point of a clean slab, with the search for lower states, in the DFT code (48 atoms): 207 s on 16 vCPUs (AMD EPYC).", "r²SCAN+rVV10 states of a free atom in the DFT code (1 atoms): 150 s on 8 vCPUs (AMD EPYC).", "r²SCAN+rVV10 single point of a clean slab, for its band edges, in the DFT code (48 atoms): 9 s on one H200.", "r²SCAN+rVV10 single points for the adatom's vibrations in the DFT code, 2 runs (49 atoms): 88 to 104 s each on 16 vCPUs (AMD EPYC).", "rev-vdW-DF2 scan of a sheet's lattice constant in the DFT code (3 atoms): 22 s on 8 vCPUs (AMD EPYC).", "rev-vdW-DF2 relaxation of a clean slab, 2 runs (48 atoms): 13 to 69 s each on 16 vCPUs (AMD EPYC).", "rev-vdW-DF2 single point of a clean slab, with the search for lower states, in the DFT code (48 atoms): 51 s on 16 vCPUs (AMD EPYC).", "rev-vdW-DF2 states of a free atom in the DFT code (1 atoms): 288 s on 8 vCPUs (AMD EPYC).", "rev-vdW-DF2 points that settle a minimum, and its search for lower states, in the DFT code (49 atoms): 98 s on 16 vCPUs (AMD EPYC).", "rev-vdW-DF2 points that settle a saddle, and its search for lower states, in the DFT code (49 atoms): 139 s on 16 vCPUs (AMD EPYC).", "PBEsol scan of a sheet's lattice constant in the DFT code (3 atoms): 18 s on 8 vCPUs (AMD EPYC).", "PBEsol relaxation of a clean slab, 2 runs (48 atoms): 8 to 54 s each on 16 vCPUs (AMD EPYC).", "PBEsol single point of a clean slab, with the search for lower states, in the DFT code (48 atoms): 47 s on 16 vCPUs (AMD EPYC).", "PBEsol states of a free atom in the DFT code (1 atoms): 58 s on 8 vCPUs (AMD EPYC).", "PBEsol points that settle a minimum, and its search for lower states, in the DFT code (49 atoms): 75 s on 16 vCPUs (AMD EPYC).", "PBEsol points that settle a saddle, and its search for lower states, in the DFT code (49 atoms): 119 s on 16 vCPUs (AMD EPYC).", "HSE06+D3(BJ) single point of a clean slab, with the search for lower states, in the DFT code (48 atoms): 40 s on one H200.", "HSE06+D3(BJ) states of a free atom in the DFT code (1 atoms): 130 s on 8 vCPUs (AMD EPYC).", "HSE06+D3(BJ) single point of a clean slab, for its band edges, in the DFT code (48 atoms): 11 s on one H200.", "HSE06+D3(BJ) single points, with the search for lower states, in the DFT code (49 atoms): 60 s on one H200."]}